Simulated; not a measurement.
{"formula": "GaCr3VTe8", "space_group": "R3m", "property": "magnetocrystalline anisotropy and orbital moments", "method": {"name": "r²SCAN with spin–orbit coupling, in the projected form, by second variation, summed by tetrahedra, without the spins' canting", "program": "dft", "known_error": "On 20 ferromagnetic metals in our tests, given their measured structures and orders, it had the measured easy direction for 16 and the anisotropy constant within a factor of two for 10, but another order can reverse its sign. r²SCAN has no unique form for spins that can tilt. On 60 random magnets with small cells, in the DFT code but with smearing, older PAW data and coarser k-meshes, the spin–orbit part in its multicollinear form, which we trust less, differed from the projected form's by a median of 21%, and had the other sign for 6."}, "notes": ["These values belong to the calculated collinear order, which may well not be the real one, and another order would have others.", "The anisotropy field is 2K/M, the magnetic hardness is √(K/μ₀M²), and the bound on the energy product is for a coercivity as large as that field.", "The anisotropy is for 0 K, and includes the dipolar energy. We haven't tested the orbital moments against measurements.", "An element's sites are numbered as they come in the structure.", "The remaining notes are on the crystal's structure and ground state.", "r²SCAN+rVV10 can give a metal moments that are too large, or that the real one lacks, and can choose the wrong order."], "caution": "The crystal's structure or ground state is in some doubt; see the notes after the results.", "values": {"anisotropy_constant_MJ_per_m3": 1.79, "anisotropy_energy_meV_per_magnetic_atom": 0.97, "easy_axis": "c", "direction_is_clear_of_the_k_point_error": true, "anisotropy_field_T": 13, "magnetic_hardness_parameter": 4.47, "bound_on_the_energy_product_kJ_per_m3": 22, "spin_magnetisation_T": 0.34, "orbital_moments_μB": {"spins along c": {"Cr": 0.018, "V": -0.034, "Te1": 0.033, "Te2": 0.02, "Te3": 0.01, "Te4": 0.028}, "spins along a": {"Cr": 0.017, "V": -0.028, "Te1": 0.026, "Te2": 0.008, "Te3": 0.015, "Te4": 0.031}}}, "structure": {"cell": {"a": 7.923, "c": 19.185}, "sites": [["Ga", "3a", 0, 0, 0], ["Cr", "9b", 0.1568, 0.8432, 0.4583], ["V", "3a", 0, 0, 0.6056], ["Te", "3a", 0, 0, 0.3743], ["Te", "3a", 0, 0, 0.8635], ["Te", "9b", 0.1505, 0.8495, 0.7075], ["Te", "9b", 0.1645, 0.8355, 0.2031]], "relaxed_in": "r²SCAN+rVV10", "starting_structure": "a calculated one, made by putting other elements into a structure from the Materials Project or the Crystallography Open Database and relaxing it with the learned potential PET-OMat"}, "ground_state": {"method": "r²SCAN+rVV10", "program": "dft", "energy_above_hull_meV_per_atom": 20, "magnetic_order": "ferromagnetic"}, "notes_on_the_results": {"notes": ["Spin–orbit coupling is added to the collinear state by second variation. In r²SCAN the spin moments within atomic spheres are Ga 0.04, Cr 3.06, V 1.98, Te1 −0.21, Te2 −0.12, Te3 −0.14, Te4 −0.20 μB. The magnetic atoms are taken to be those of Cr and V.", "The easy axis is c. Spins at right angles to it, along a, cost 0.97 meV per magnetic atom more, so K = 1.79 MJ/m³, to within about 0.04 from the k-points and how they are summed.", "In meV per magnetic atom, the energy along a less that along c is made of +0.97 from spin–orbit coupling in second variation with smearing, +0.00 from removing the smearing and +0.00 from the dipolar fields between the atoms (without a sample's shape). Half the change in each element's spin–orbit energy is Ga +0.01, Cr +0.02, V −0.03, Te +0.75. That splits what two elements cause together equally between them, and would add up to the first part if second order were exact.", "Orbital moments are means over a site's atoms, projected on orthogonalised (Löwdin) atomic orbitals, in second variation, and positive where parallel to the atom's spin.", "The dipolar part is summed over the spin density of the run without spin–orbit coupling. It leaves out each atom's field on itself, taking an atom to be all the points that lie nearest to it.", "In its projected form, r²SCAN sees the spin density only along the direction that is being tested, so a tilt of the spins away from that direction has no exchange field. Symmetry lets the spins cant when they lie along some of these directions. The projected form leaves out the energy of that canting, which can exceed the whole anisotropy, and reverse its sign.", "The finest k-mesh has 3,375 points. The directions' energies are summed on it by tetrahedra, which have no smearing but converge more slowly with the k-mesh. The density, the spin and orbital moments and the elements' shares have a Gaussian smearing of 0.1 eV. The PAW data and the cutoff, of 528 eV, are the defaults of the DFT code.", "The remaining notes are on the crystal's structure and ground state.", "The V ions lie on a symmetry axis and, by a rough count from the net moment, may have their d level partly filled, and no run started from a Jahn–Teller distortion that alternates from ion to ion. So r²SCAN+rVV10 could have missed a gap that needs such a distortion, or an order of the orbitals or charges."]}, "run_times": {"this_property": ["r²SCAN single point (13 atoms, 5×5×5 k-mesh, spin-polarised): 33 s on 8 vCPUs (Intel Xeon).", "NumPy and SciPy, dipolar sum over the spin density: 8 s on 8 vCPUs (Intel Xeon).", "r²SCAN single point with force-theorem magnetic anisotropy, continued from the converged state, 2 runs (13 atoms, 5×5×5 k-mesh, spin-polarised): 4.2 min (10×10×10 k-mesh for the non-self-consistent bands) and 9.8 min (15×15×15 k-mesh for the non-self-consistent bands) on 8 vCPUs (Intel Xeon).", "Together these used 2.0 vCPU-hours."]}}